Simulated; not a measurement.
{"material": "amorphous Ge₂₈Ga₁₇Se₅₅", "nominal_atomic_percent": {"Ga": 17.0, "Ge": 28.0, "Se": 55.0}, "how_its_cells_were_made": "A learned potential (a NEP) cooled 6 melts of about 100 atoms (starting temperature 1200 K) at 0.7 K/ps, under 0.3 GPa, and another, PET-MAD, annealed them. VASP, in r²SCAN+rVV10 without spin, then relaxed each glass's atoms and volume at 0 K. The melts were cooled under a load, which was chosen to bring six trial glasses near their measured densities. So fast a quench leaves more disorder than a real glass has, and the composition may really crystallise or unmix.", "cell": "Number 3 of 6. One cell's values scatter about the glass's.", "atoms_in_the_cell": {"Ga": 16, "Ge": 27, "Se": 53}, "structure": {"method": "A learned potential's quench, last relaxed in r²SCAN+rVV10 by our DFT code.", "cubic_cell_side_angstrom": 13.597, "positions_angstrom": {"Ga": [[11.79, 9.05, 9.16], [10.22, 11.45, 6.69], [13.15, 2.83, 10.28], [12.96, 5.55, 3.07], [1.25, 1.44, 6.85], [8.68, 7.83, 9.63], [10.63, 5.29, 8.71], [9.16, 10.7, 3.36], [1.63, 8.17, 4.49], [9.34, 11.4, 10.82], [6.87, 5.82, 0.52], [4.79, 8.75, 13.54], [12.73, 12.79, 9.49], [6.76, 4.76, 4.0], [1.97, 8.19, 8.24], [6.69, 10.73, 8.41]], "Ge": [[5.57, 6.51, 7.51], [3.18, 12.41, 4.82], [5.89, 1.68, 0.9], [12.67, 12.67, 4.41], [3.97, 10.31, 6.04], [9.44, 7.01, 2.65], [9.84, 1.33, 11.84], [3.63, 2.58, 10.82], [11.46, 8.1, 0.21], [1.5, 7.51, 0.77], [0.31, 2.29, 3.46], [2.61, 11.87, 0.24], [1.28, 9.97, 1.28], [1.21, 9.92, 11.74], [0.71, 13.4, 12.69], [6.5, 13.48, 11.01], [4.94, 4.8, 11.22], [5.26, 1.15, 7.85], [6.56, 4.74, 9.17], [7.23, 3.02, 7.36], [7.06, 12.96, 5.72], [9.6, 0.24, 3.39], [10.24, 3.87, 4.83], [3.01, 13.28, 2.33], [9.61, 2.6, 2.2], [1.09, 5.21, 7.14], [6.07, 8.29, 3.53]], "Se": [[2.03, 2.82, 5.01], [4.15, 10.8, 12.35], [8.89, 0.92, 0.31], [1.23, 12.22, 10.52], [0.26, 8.28, 10.08], [3.1, 10.27, 8.25], [3.06, 2.26, 8.37], [8.34, 8.98, 1.87], [11.73, 7.68, 2.81], [3.28, 6.92, 13.03], [13.24, 3.65, 1.66], [4.57, 0.7, 12.17], [9.71, 9.62, 5.37], [7.42, 12.5, 3.27], [0.34, 7.67, 6.51], [10.93, 12.06, 2.38], [5.17, 12.5, 9.22], [0.58, 0.08, 2.43], [1.69, 6.32, 2.96], [6.48, 8.68, 9.52], [11.3, 3.15, 11.8], [11.18, 12.87, 11.43], [8.67, 6.13, 4.74], [12.76, 1.36, 8.37], [4.78, 0.55, 5.48], [12.15, 1.52, 4.8], [5.43, 6.02, 2.47], [3.87, 8.06, 5.29], [5.45, 4.32, 5.98], [1.33, 12.73, 6.31], [8.7, 5.5, 10.34], [0.81, 10.24, 3.61], [6.38, 3.73, 13.0], [1.41, 2.36, 11.87], [8.04, 1.58, 10.26], [7.46, 11.7, 12.23], [3.16, 6.14, 8.64], [12.34, 11.02, 7.84], [4.64, 9.68, 2.13], [9.26, 5.44, 0.92], [3.6, 1.95, 1.98], [9.89, 0.05, 5.87], [9.79, 3.56, 7.27], [12.82, 10.32, 13.57], [13.05, 5.08, 9.33], [7.23, 2.58, 3.11], [10.38, 7.58, 7.81], [12.31, 5.04, 5.31], [13.27, 6.54, 13.25], [8.73, 11.98, 8.58], [10.24, 9.18, 11.06], [6.37, 10.47, 6.04], [6.77, 7.7, 12.69]]}}, "density": {"method": "The volume that VASP's r²SCAN+rVV10 gave after the learned potential's quench.", "known_error": "It was about 4% under the measured density in 32 chalcogenide glasses and films.", "g_per_cm3": 4.8}, "thermal_conductivity": {"method": "Calculated by the harmonic theory of Allen and Feldman, in r²SCAN+rVV10 without spin, by our plane-wave PAW DFT code. That relaxed the cell's atoms again at its volume, to 0.003 eV/Å, and found its force constants by perturbation theory, at 420 eV and Γ. They were interpolated to 4×4×4 wavevectors, with the long-ranged forces of the Born charges. A mode's diffusivity sums its couplings to the others by the heat flux, and we gave that sum's delta function a Gaussian's standard deviation of 0.45 meV, which is four spacings of the lower half of the modes. The modes have Bose–Einstein statistics, and the structure is frozen at every temperature. Anharmonicity, the long free paths of sound waves, any electrons' heat and a film's interfaces are left out.", "known_error": "It usually reads low, and it failed its check on changes. For about 35 chalcogenide glasses and films at room temperature, it gave a median of about 0.75 of the measured value, and 0.6 to 1.15 for eight in ten. Most bulk selenides read about 0.7, as did Ge₂Sb₂Te₅, the best-measured film, while one laboratory's films and two Te-rich glasses mostly read high. It followed the changes among bulk Ge–Ga–Se glasses, but among like tellurides it did worse than assuming none. Other temperatures are unchecked, and many such glasses soften or crystallise below 600 K.", "at_300_k_w_per_m_k": 0.222, "along_x_y_and_z_at_300_k_w_per_m_k": [0.248, 0.225, 0.194], "by_temperature_w_per_m_k": {"100 K": 0.193, "150 K": 0.21, "200 K": 0.217, "250 K": 0.22, "300 K": 0.222, "400 K": 0.225, "500 K": 0.226, "600 K": 0.226}}, "dielectric_response": {"method": "Perturbation theory in r²SCAN+rVV10 by our DFT code, on one shifted k-point, with the ions' part from the harmonic modes at Γ. One soft mode can dominate that part in a cell.", "known_error": "These weren't checked against measurements, and defect levels in a quenched cell's gap can inflate them. In 99 chalcogenide cells the electronic constant was a median 6% above that of a method in VASP, and the static one 9%. In this cell, the program warned that the k-points may be too few for this response.", "electronic_dielectric_constant": 9.92, "static_dielectric_constant": 18.8, "mean_born_charges_e": {"Ga": 2.65, "Ge": 2.26, "Se": -1.95}}, "run_times": ["r²SCAN+rVV10 relaxation, perturbation theory with a field and Allen–Feldman sums in our DFT code (96 atoms): 2,605 s on 16 vCPUs (AMD EPYC)."]}